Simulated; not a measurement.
{"formula": "BaSrYSbO6", "space_group": "P222", "property": "Mössbauer parameters", "of": {"nucleus": "121Sb"}, "method": {"name": "r²SCAN", "program": "dft", "known_error": "In our tests its isomer shifts missed 16 measured ones by 0.5 mm/s on average, and its quadrupole couplings missed 83 measured ones of various elements, three of them Sb's, by 10% in the median."}, "notes": ["The parameters are for atoms at rest. Velocities are for the γ ray of 37.13 keV. The coupling is eQVzz, for the ground level's tabulated quadrupole moment Q of −543 mb (Stone, IAEA, INDC(NDS)-0833, 2021).", "The isomer shift is against InSb, from the density at the nucleus by a straight line that is fitted to the measured shifts of 16 sites. In our tests that line put InSb itself at +0.47 mm/s, and not at zero. How well it ranks similar crystals hasn't been tested.", "Spin–orbit coupling is left out, which can move the gradients at and beside Sb. In our tests it moved some heavy elements' by next to nothing, and Bi's in Bi₂Se₃ by over half.", "The remaining notes are on the crystal's structure and ground state.", "The gap in r²SCAN is typically 20 to 30% too narrow, by our tests."], "caution": "The crystal's structure or ground state is in some doubt; see the notes after the results.", "values": {"sites": {"Sb": {"isomer_shift_mm_per_s": 8.44, "quadrupole_coupling_mm_per_s": -0.17, "Vzz_1e21_V_per_m2": 0.4, "asymmetry": 0.68, "Vzz_axis": "at 61° to its shortest bond (to O)"}}}, "structure": {"cell": {"a": 8.356, "b": 8.343, "c": 8.365}, "sites": [["Ba", "1a", 0, 0, 0], ["Ba", "1b", 0.5, 0, 0], ["Ba", "1c", 0, 0.5, 0], ["Ba", "1h", 0.5, 0.5, 0.5], ["Sr", "1d", 0, 0, 0.5], ["Sr", "1e", 0.5, 0.5, 0], ["Sr", "1f", 0.5, 0, 0.5], ["Sr", "1g", 0, 0.5, 0.5], ["Y", "4u", 0.2502, 0.2504, 0.7484], ["Sb", "4u", 0.2499, 0.2508, 0.2529], ["O", "4u", 0.0138, 0.2753, 0.2405], ["O", "4u", 0.2313, 0.2794, 0.4872], ["O", "4u", 0.2232, 0.0146, 0.278], ["O", "4u", 0.2622, 0.2293, 0.0154], ["O", "4u", 0.2816, 0.4857, 0.225], ["O", "4u", 0.4855, 0.2208, 0.2725]], "relaxed_in": "r²SCAN", "starting_structure": "a calculated one from the Materials Project"}, "ground_state": {"method": "r²SCAN", "program": "dft", "energy_above_hull_meV_per_atom": 15, "magnetic_order": "none"}, "notes_on_the_results": {"notes": ["By Löwdin's projections, Sb's valence shell holds 0.94 s and 1.80 p electrons, of which the p orbital along the axis of Vzz holds 0.60 electrons, and the two across it 0.60 each on average. These counts move charge from anions to cations, so they compare only between sites with like neighbours, and to about 0.03 electron. In our tests an imbalance of under 0.2 electron followed the gradient poorly. In a few test crystals an s electron was worth about −19 mm/s of shift, and a p electron +1.", "The remaining notes are on the crystal's structure and ground state.", "Learned potentials relaxed some other structures of this formula and put them higher, and DFT didn't calculate them, so one may still be lower."]}, "run_times": {"this_property": ["r²SCAN single point with electric field gradients (40 atoms, 96 k-points): 31 s on 16 vCPUs (AMD EPYC).", "r²SCAN single point (40 atoms, 96 k-points): 50 s on 16 vCPUs (AMD EPYC).", "Together these used 22 vCPU-minutes."]}}